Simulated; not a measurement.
{"formula": "SrV3(BO3)4", "space_group": "P1", "property": "band gap and magnetic moments under pressure", "method": {"name": "r²SCAN+U (U = 1 eV on V), from cells of slightly less and more volume with the shape and atoms relaxed, at 0 K", "program": "dft", "known_error": "In our tests of r²SCAN on nine mostly stiff crystals without moments, the gap's dE/d ln V was on average 1.0 eV from the measured one and its dE/dP 7 meV per GPa, though a soft crystal's error per GPa can be many times that, and those tests say nothing of a magnet's slopes."}, "notes": ["The remaining notes are on the crystal's structure and ground state.", "In our tests on oxides, the gap in r²SCAN with a U missed measured ones by 0.5 eV on average, and was about as often too wide as too narrow.", "r²SCAN+U can choose the wrong magnetic order, or give one to a crystal that really has none.", "With a U, an order of the d orbitals can distort a crystal far more than it really does."], "caution": "Some of these results are doubtful; see the notes after them.", "values": {"gap_slope_with_pressure_meV_per_GPa": null, "gap_slope_with_log_volume_eV": null, "least_direct_gap_slope_with_log_volume_eV": null, "log_moment_slope_with_log_volume": 0.37, "hydrostatic_bulk_modulus_GPa": 152}, "structure": {"cell": {"a": 6.04, "b": 6.106, "c": 6.133, "alpha": 103.89, "beta": 104.14, "gamma": 103.39}, "sites": [["Sr", "1a", 0, 0, 0], ["V", "1a", 0.4442, 0.9957, 0.5535], ["V", "1a", 0.5565, 0.4377, 0.9946], ["V", "1a", 0.9946, 0.544, 0.443], ["B", "1a", 0.0586, 0.4969, 0.938], ["B", "1a", 0.5, 0.9352, 0.0574], ["B", "1a", 0.5017, 0.4968, 0.503], ["B", "1a", 0.9418, 0.0525, 0.4983], ["O", "1a", 0.0278, 0.6155, 0.7806], ["O", "1a", 0.0888, 0.9073, 0.494], ["O", "1a", 0.2336, 0.3874, 0.9733], ["O", "1a", 0.3524, 0.6342, 0.4968], ["O", "1a", 0.3898, 0.9741, 0.2243], ["O", "1a", 0.5, 0.0802, 0.9104], ["O", "1a", 0.5034, 0.3525, 0.6486], ["O", "1a", 0.6143, 0.7681, 0.0246], ["O", "1a", 0.649, 0.4967, 0.3612], ["O", "1a", 0.7759, 0.0187, 0.6116], ["O", "1a", 0.9058, 0.4814, 0.0757], ["O", "1a", 0.9709, 0.2189, 0.3859]], "relaxed_in": "r²SCAN+U (U = 1 eV on V)", "starting_structure": "a calculated one from the Alexandria database"}, "ground_state": {"method": "r²SCAN+U", "program": "dft", "energy_above_hull_meV_per_atom": 43, "band_gap_eV": 0.11, "magnetic_order": "ferromagnetic"}, "notes_on_the_results": {"notes": ["With 1% less and more volume (steps of 0.01 in ln V), and the shape and atoms relaxed, in the same magnetic order, the pressure changes by +1.57 and −1.47 GPa, which is a bulk modulus of 152 GPa. Each 1% of volume changes a by 0.19%, b by 0.27% and c by 0.28%, and the angles too.", "The r²SCAN+U gap changes by −29 meV when squeezed and by +38 meV when stretched. Those make no single slope. The squeezed side alone gives a dE/d ln V of 2.94 eV and the stretched side 3.80, and neither counts as a result.", "The least direct gap changes by −25 meV when squeezed and by +51 meV when stretched. Those make no single slope. The squeezed side alone gives a dE/d ln V of 2.46 eV and the stretched side 5.13, and neither counts as a result.", "The integral of the spin density's size, which is 0.28 μB per atom, changes by −0.41% when squeezed and by +0.33% when stretched, so d ln m/d ln V is 0.37. The net moment doesn't change.", "The remaining notes are on the crystal's structure and ground state.", "The crystal's relaxation began in space group R32 with 20 atoms in the primitive cell, and didn't keep that symmetry."]}, "run_times": {"this_property": ["r²SCAN+U relaxation in a fixed cell, 11 runs (20 atoms, 210 k-points, spin-polarised): from 60 s (1 step) to 5.8 min (12 steps) on 16 vCPUs (AMD EPYC), summing to 43 min.", "r²SCAN+U single point with band energies, 3 runs (20 atoms, 210 k-points, spin-polarised): from 86 s (bands at 370 k-points) to 2.2 min (bands at 649 k-points) on 16 vCPUs (AMD EPYC), summing to 5.2 min.", "Together these used 13 vCPU-hours."]}}